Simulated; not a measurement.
{"material": "amorphous Hf₆₀Al₂₀Zr₂₀ oxide", "family": "amorphous high-κ oxides", "design": {"base": "Hf", "second": "Zr", "second_percent": 20, "third": "Al", "third_percent": 20, "fourth": null, "fourth_percent": 0, "nitrogen": 0}, "nominal_atomic_percent": {"Al": 6.9, "Hf": 20.69, "O": 65.52, "Zr": 6.9}, "method": "One cell of this glass, which learned potentials quenched from the melt and DFT then relaxed. One cell's values scatter about the glass's. Springs kept the hot anions from pairing. So fast a quench leaves more disorder than a real glass has, and the composition may really crystallise or unmix. VASP then calculated the cells in r²SCAN+rVV10 at one k-point, without spin. A cell counts as relaxed if no force is over 0.15 eV/Å. A learned potential proposes how the ions follow a strain or a field, and directions in which it slides are pinned. That can leave one cell's modulus a fifth too high. The moduli are Voigt's averages, an upper bound. Neighbours are counted within 1.32 times the cation's usual distance to its three nearest anions, and their means are over the cations. The mean bond length averages each kind of bond's median. The formation energy is from the elements' crystals and molecules, whose runs had their own cutoff and k-meshes, with no correction. The electrons' responses are plain r²SCAN's. The spectrum is of independent electrons on a finer mesh, with the empty bands raised by HSE06's shift. Tauc's line is fitted where α is 30,000 to 200,000 per cm, and no gap is given where it ends well below the cells' lowest transitions. The index is at 633 nm, from ε∞ in a finite field, with that spectrum's dispersion.", "check_against_measurements": {"summary": "Against measurements on dense films and bulk glasses of oxides and oxynitrides, this method's mean error, and its root-mean-square error in a change, were: density 1% low and 5% (45 cases); Young's modulus 18% low and 21% (29 cases); index 1% high and 3% (34 cases); dielectric constant κ 3% low and 37% (76 cases); Tauc gap 13% low and 23% (31 cases, and 1 with no value). Over amorphous materials of all sorts, they were 1% high and 2% for 50 bond lengths, and 1% high and 13% for 53 coordination numbers. No formation energy or thermal conductivity was compared.", "properties": {"density": {"bar": "met", "least_change_taken_as_resolved": "12%"}, "Young's modulus": {"bar": "missed, with an error in a change of 21% (23% among films), against a bar of 11% and 64% for predicting no change", "least_change_taken_as_resolved": "26%"}, "refractive index": {"bar": "missed, with an error in a change of 4.1% among films, against a bar of 3.5% and 19% for predicting no change", "least_change_taken_as_resolved": "7%"}, "dielectric constant κ": {"bar": "missed, with an error in a change of 37% (45% among films), against a bar of 15% and 90% for predicting no change", "least_change_taken_as_resolved": "57%"}, "Tauc gap": {"bar": "missed, with an error in a change of 23%, against a bar of 9% and 39% for predicting no change", "least_change_taken_as_resolved": "26%"}, "mean bond length": {"bar": "missed, with an error in a change of 2.7% among films, against a bar of 2% and 22% for predicting no change", "least_change_taken_as_resolved": "4%"}, "mean coordination number": {"bar": "missed, with an error in a change of 13% (15% among films), against a bar of 10% and 69% for predicting no change", "least_change_taken_as_resolved": "17%"}}}, "atoms_in_the_cell": {"Al": 8, "Hf": 20, "O": 66, "Zr": 7}, "density_g_per_cm3": 7.628, "youngs_modulus_gpa": 156.554, "mean_coordination": 6.171, "mean_bond_length_angstrom": 2.07, "formation_energy_ev_per_atom": -3.617, "static_dielectric_constant": 17.636, "refractive_index": 2.054, "tauc_gap_ev": 5.346, "bulk_modulus_gpa": 153.351, "shear_modulus_gpa": 58.862, "electronic_dielectric_constant": 4.1, "hse06_gap_between_levels_at_gamma_ev": 5.162, "failures": [], "structure_from_the_learned_potential": {"cubic_cell_side_angstrom": 10.625, "positions_angstrom": {"Al": [[6.881, 8.27, 1.347], [6.131, 9.342, 9.054], [4.128, 2.557, 2.322], [7.029, 3.27, 10.347], [8.115, 5.561, 7.175], [10.279, 3.842, 6.204], [1.293, 5.065, 10.527], [4.606, 1.268, 9.003]], "Hf": [[3.702, 9.857, 1.768], [0.059, 6.697, 5.19], [4.293, 2.151, 5.748], [6.621, 0.717, 1.103], [2.263, 4.742, 7.054], [1.524, 9.871, 4.872], [7.877, 2.176, 6.371], [9.206, 5.714, 1.769], [9.33, 1.486, 3.73], [6.951, 6.797, 4.786], [7.173, 6.257, 10.049], [3.527, 7.104, 4.549], [0.933, 1.835, 0.965], [4.437, 9.725, 6.392], [5.322, 4.414, 7.973], [1.572, 9.689, 9.96], [8.989, 9.693, 6.794], [1.542, 3.957, 3.532], [9.072, 0.186, 9.673], [6.499, 3.897, 3.176]], "O": [[1.475, 7.923, 4.047], [7.594, 8.639, 5.698], [5.555, 0.101, 9.989], [5.252, 5.826, 3.915], [5.385, 2.817, 9.535], [0.725, 8.707, 1.106], [3.963, 5.87, 7.433], [2.739, 5.58, 3.15], [1.914, 5.613, 8.88], [0.013, 4.662, 4.639], [5.08, 5.75, 9.79], [7.951, 9.746, 0.617], [8.162, 0.361, 5.361], [7.733, 9.605, 8.395], [8.486, 7.33, 0.844], [8.527, 6.672, 8.501], [0.455, 0.863, 9.436], [4.814, 4.06, 1.718], [1.161, 3.355, 10.416], [10.513, 6.151, 10.387], [2.86, 8.652, 5.881], [2.419, 2.667, 2.237], [6.456, 5.773, 6.582], [10.344, 10.222, 3.714], [8.717, 6.269, 5.606], [3.533, 7.826, 2.558], [6.851, 2.693, 1.596], [9.913, 2.243, 5.463], [0.133, 5.561, 7.032], [10.014, 0.429, 1.052], [3.635, 3.189, 7.521], [4.896, 2.793, 3.906], [6.171, 6.616, 1.473], [1.871, 8.15, 8.619], [7.856, 5.407, 3.287], [5.272, 0.341, 4.939], [0.898, 3.18, 7.316], [10.096, 7.195, 2.985], [10.591, 2.605, 2.675], [7.692, 2.723, 4.283], [10.341, 8.139, 6.545], [7.955, 4.675, 0.544], [2.601, 3.382, 5.154], [2.827, 0.64, 6.059], [0.388, 10.574, 6.52], [4.84, 8.62, 8.051], [4.67, 1.085, 1.646], [7.156, 4.483, 8.878], [2.736, 10.361, 3.429], [7.67, 8.302, 3.094], [5.26, 8.269, 4.963], [5.742, 9.533, 2.057], [2.244, 0.347, 0.811], [3.356, 8.747, 0.007], [8.893, 1.048, 7.76], [6.027, 3.057, 6.507], [7.839, 0.375, 2.803], [6.283, 8.081, 10.21], [8.695, 3.913, 6.926], [10.219, 9.081, 9.215], [2.094, 6.09, 5.591], [7.833, 1.684, 10.226], [5.134, 0.772, 7.39], [2.906, 0.556, 8.844], [2.649, 6.185, 0.516], [0.598, 5.135, 1.876]], "Zr": [[4.378, 5.955, 1.675], [3.576, 7.127, 9.156], [1.44, 7.1, 2.112], [0.033, 7.064, 8.571], [9.513, 9.242, 2.023], [1.413, 1.285, 7.608], [6.786, 9.856, 4.195]]}}, "structure_relaxed_by_dft": {"cubic_cell_side_angstrom": 10.606, "positions_angstrom": {"Al": [[6.872, 8.253, 1.351], [6.118, 9.322, 9.037], [4.122, 2.551, 2.31], [7.013, 3.271, 10.333], [8.087, 5.547, 7.169], [10.25, 3.839, 6.194], [1.286, 5.062, 10.504], [4.601, 1.265, 8.99]], "Hf": [[3.691, 9.837, 1.777], [0.056, 6.68, 5.16], [4.282, 2.141, 5.731], [6.609, 0.718, 1.106], [2.255, 4.732, 7.036], [1.513, 9.833, 4.893], [7.853, 2.168, 6.354], [9.201, 5.702, 1.763], [9.313, 1.481, 3.728], [6.954, 6.79, 4.77], [7.164, 6.255, 10.037], [3.533, 7.076, 4.542], [0.932, 1.835, 0.954], [4.427, 9.704, 6.376], [5.306, 4.408, 7.953], [1.572, 9.673, 9.938], [8.984, 9.675, 6.781], [1.539, 3.948, 3.516], [9.048, 0.187, 9.654], [6.48, 3.901, 3.177]], "O": [[1.481, 7.909, 4.042], [7.587, 8.626, 5.691], [5.55, 0.099, 9.971], [5.246, 5.806, 3.927], [5.374, 2.813, 9.52], [0.725, 8.691, 1.094], [3.952, 5.86, 7.405], [2.737, 5.576, 3.135], [1.899, 5.616, 8.859], [0.007, 4.645, 4.622], [5.062, 5.746, 9.78], [7.935, 9.721, 0.62], [8.163, 0.359, 5.347], [7.716, 9.586, 8.38], [8.474, 7.316, 0.843], [8.515, 6.666, 8.483], [0.452, 0.863, 9.43], [4.799, 4.057, 1.713], [1.174, 3.352, 10.38], [10.48, 6.142, 10.373], [2.86, 8.614, 5.882], [2.413, 2.655, 2.227], [6.435, 5.765, 6.579], [10.328, 10.196, 3.724], [8.701, 6.261, 5.607], [3.535, 7.812, 2.554], [6.827, 2.689, 1.604], [9.893, 2.242, 5.455], [0.132, 5.55, 7.005], [10.001, 0.422, 1.053], [3.623, 3.174, 7.512], [4.88, 2.784, 3.894], [6.171, 6.6, 1.482], [1.864, 8.144, 8.592], [7.853, 5.396, 3.29], [5.265, 0.352, 4.927], [0.888, 3.182, 7.305], [10.086, 7.171, 2.985], [10.573, 2.602, 2.666], [7.668, 2.711, 4.276], [10.346, 8.133, 6.504], [7.935, 4.662, 0.558], [2.591, 3.367, 5.147], [2.822, 0.622, 6.059], [0.383, 10.567, 6.524], [4.826, 8.602, 8.04], [4.659, 1.078, 1.637], [7.141, 4.484, 8.867], [2.725, 10.339, 3.444], [7.658, 8.275, 3.097], [5.257, 8.265, 4.948], [5.738, 9.514, 2.064], [2.233, 0.336, 0.823], [3.355, 8.731, 0.01], [8.866, 1.044, 7.748], [6.007, 3.06, 6.484], [7.834, 0.374, 2.795], [6.272, 8.068, 10.199], [8.665, 3.905, 6.914], [10.198, 9.067, 9.184], [2.087, 6.069, 5.562], [7.824, 1.686, 10.22], [5.136, 0.767, 7.377], [2.91, 0.551, 8.837], [2.636, 6.183, 0.5], [0.615, 5.119, 1.859]], "Zr": [[4.366, 5.948, 1.645], [3.567, 7.125, 9.129], [1.446, 7.095, 2.106], [0.03, 7.053, 8.548], [9.499, 9.229, 2.025], [1.414, 1.299, 7.606], [6.774, 9.84, 4.19]]}}, "run_times": ["melt and quench on the learned potential PET-MAD-S 1.6 (with VASP's single points, to correct its pressure), 6 runs (99 to 104 atoms): 5,259 to 7,650 s each on 4 vCPUs (AMD EPYC).", "r²SCAN+rVV10 relaxation in VASP, 6 runs (99 to 104 atoms): 263 to 561 s each on 16 vCPUs (AMD EPYC, Intel Xeon).", "r²SCAN response to a field in VASP, 4 runs (99 to 104 atoms): 938 to 1,430 s each on 16 vCPUs (AMD EPYC, Intel Xeon).", "r²SCAN+rVV10 force constants in VASP, 4 runs (99 to 104 atoms): 441 to 1,292 s each on 16 vCPUs (AMD EPYC, Intel Xeon).", "r²SCAN+rVV10 elastic constants in VASP, 6 runs (99 to 104 atoms): 775 to 1,375 s each on 16 vCPUs (AMD EPYC, Intel Xeon).", "HSE06 levels in VASP, 4 runs (99 to 104 atoms): 188 to 296 s each on 16 vCPUs (AMD EPYC, Intel Xeon).", "r²SCAN optical spectrum in VASP, 4 runs (99 to 104 atoms): 513 to 1,183 s each on 16 vCPUs (AMD EPYC, Intel Xeon)."]}